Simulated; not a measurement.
{"formula": "Ti4AuC2Sb", "space_group": "P-6m2", "property": "plasma frequency and Fermi velocity", "method": {"name": "r²SCAN", "program": "The DFT code and BoltzTraP2 26.3.1", "known_error": "In our tests on 28 metals, its plasma frequencies missed the measured ones by 13% in the median and were mostly too high, most of all in the magnets Fe and FeSn, at 1.7 and 2.6 times the measured."}, "notes": ["BoltzTraP2 interpolated the bands from 340 irreducible k-points. The sums over the Fermi surface are at 300 K, without spin–orbit coupling. The plasma frequency is Drude's, unscreened. All electrons are taken to have one mean free path λ, which isn't calculated. Correlations that make electrons heavier are left out."], "structure": {"cell": {"a": 3.147, "c": 13.401}, "sites": [["Ti", "2g", 0, 0, 0.3326], ["Ti", "2h", "1/3", "2/3", 0.1642], ["Au", "1a", 0, 0, 0], ["C", "2i", "2/3", "1/3", 0.2484], ["Sb", "1d", "1/3", "2/3", 0.5]], "relaxed_in": "r²SCAN", "starting_structure": "a calculated one from the Open Quantum Materials Database"}, "values": {"plasma_frequency_eV": 3.39, "rms_fermi_velocity_1e5_m_per_s": 3.39, "resistivity_times_mean_free_path_1e-16_ohm_m2": 15.5, "lowest_plasma_frequency_eV": 3.17, "highest_plasma_frequency_eV": 3.5, "resistivity_times_mean_free_path_along_best_axis_1e-16_ohm_m2": 15.2, "resistivity_times_mean_free_path_along_worst_axis_1e-16_ohm_m2": 16.3}, "ground_state": {"method": "r²SCAN", "program": "dft", "energy_above_hull_meV_per_atom": 43, "magnetic_order": "none"}, "notes_on_the_results": {"notes": ["The plasma frequency is 3.50 eV in the ab plane and 3.17 along c, with a root mean square of 3.39. On their own k-mesh, these sums have 0.55 states per eV and atom at the Fermi level.", "The resistivity times λ is 15.2 × 10⁻¹⁶ Ω m² in the ab plane and 16.3 along c, with a harmonic mean of 15.5."]}, "run_times": {"this_property": ["r²SCAN single point with band energies, 2 runs (8 atoms, 441 k-points): 18 s (bands at 81 k-points) and 33 s (bands at 144 k-points) on 4 vCPUs (Intel Xeon).", "r²SCAN single point with band energies, 3 runs (8 atoms, 441 k-points): from 10 s (bands at 340 k-points) to 14 s (bands at 320 k-points) on 16 vCPUs (AMD EPYC), summing to 35 s.", "BoltzTraP2, band interpolation and Boltzmann transport, 3 runs (8 atoms, 6 bands): from 4 s (81 irreducible k-points) to 7 s (340 irreducible k-points) on 4 vCPUs (AMD EPYC), summing to 16 s.", "Together these used 14 vCPU-minutes."]}}